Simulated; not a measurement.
{"step": "Ti(Cp)* → Ti* + (Cp)*", "abbreviations": {"Cp": "cyclopentadienyl, C5H5"}, "face": "TiSi(210)", "about": "Part of a network of reactions for the thermal atomic layer deposition of TiSi on itself. The slab was cut from the crystal at rev-vdW-DF2's lattice (a = 6.520, b = 3.632, c = 4.994 Å), and is 8.2 Å thick, with its lowest 56% of atoms held and Si outermost. In rev-vdW-DF2 it had the lowest surface energy of 38 endings of 9 low-index faces that aren't polar, each in its smallest cell, at chemical potentials midway between those of the film's equilibria with its two neighbouring solids. In rev-vdW-DF2's tests of this slab with Cl, CO and an adatom, a finer k-mesh than the energies' moved an energy of adsorption by up to 0.005 eV (0.3%), a wider cell (where the site was the same) by 0.006 eV (0.4%), and more held layers by 0.03 eV (1.6%), where the percentages are of those energies' mean size.", "method": "Plane-wave PAW DFT in our DFT code. rev-vdW-DF2 made the structures and vibrations, from starts that learned potentials proposed, and r²SCAN+rVV10, optB88-vdW and RPBE are single points on those structures. optB88-vdW is close kin to rev-vdW-DF2, so their agreement shows little, and RPBE has no dispersion, so it binds large fragments too weakly. A star marks what is adsorbed. Each fragment is alone in its cell on a clean face, where a film that grows is crowded and rough. Energies are electronic, with no zero-point energy unless they say so. The slab is Ti32Si32, with its lowest 36 atoms held, in a cell of 0.97 nm² by 25 Å, with a dipole correction. Its k-mesh is 2×2 shifted for structures and 3×3 shifted for energies, which are extrapolated from a Gaussian smearing of 0.2 eV. Each energy had a search for lower electronic states. rev-vdW-DF2's also tested for a magnet, and the other methods have spin only where it found one. Wavenumbers are with the slab held still, so by the reduced mass the stretch of a bond to one of its atoms is too low, by up to about half where that atom is much the lighter. Reactants and products are each at their lowest found, and apart, from runs that aren't among those timed here. Atoms count as bonded within 1.22 times the sum of their covalent radii plus 0.1 Å, and hollows of different stacking aren't told apart.", "search": "The learned potential PET-MAD began 32 scans, and refined the lowest, which it also tried at 24 other places. Another learned potential climbed from 32 copies of the lowest tops. DFT tried 3 of the lowest paths, and a lower one may exist. Moves between sites and conformers are taken to be faster than the step. One calculator jumped between all these structures, which is the likely cause of any warning on its trajectory's energy.", "known_errors": ["Against 15 barriers of small molecules on Ru, Rh, Ir and NiAl, derived from measurements (three are those of functionals that match molecular beams, one of them RPBE), the mean absolute error was 0.41 eV (46% of the mean size) in rev-vdW-DF2, 0.50 (55%) in r²SCAN+rVV10, 0.35 (39%) in optB88-vdW and 0.16 (18%) in RPBE. On average rev-vdW-DF2 put the 7 from the gas 0.56 eV (77%) too low, the 5 splittings on the surface 0.29 eV (31%) too low and the 3 recombinations 0.28 eV (22%) too high. In rev-vdW-DF2, 29 differences between them of over 0.2 eV (0.87 on average) were 58% off, and 86% had the right sign. So rev-vdW-DF2 missed our pass mark (0.2 eV and 25%, with differences under 50% off and 85% right in sign). RPBE met it. Trends between faces are barely tested. No measured case had a halogen, a precursor or a large ligand, or was on Mo or a silicide.", "In all 26 whole reactions that were checked against tabulated enthalpies (of metal halides, carbonyls and RuO₄), all four methods put the way from the gaseous precursor to the film too far uphill, by a mean 1.6 to 1.9 eV a molecule (47% to 57% of the mean size). Their spread doesn't show this error, and how it's shared among the steps is unknown.", "A random 162 steps were searched again on PET-MAD alone, about three times as hard and from another seed. In rev-vdW-DF2 its top was over 0.1 eV lower (about 14% of a typical barrier) in 24, and that much higher in 11. Only 10 of the lower ones were converged saddles that lead to the products, and those were at most 0.5 eV lower.", "As a test of the program alone, VASP made r²SCAN+rVV10 single points on the same structures for 1099 steps of smaller fragments without spin. Its barriers differed from our DFT code's by a mean 0.004 eV (0.6% of their mean size), and by at most 0.03."], "outcome": "The top is a saddle that was converged on DFT's forces, with a negative curvature along its mode. DFT relaxations from its two sides gave the structures before and after it. Those could stop at 0.05 eV/Å, so either may be a shelf and no true minimum. It's the highest point of a path of several stages, not all of which DFT followed. The reactants are still whole on both sides of this saddle, so it only changes how they're bound. ", "top_above_the_reactants_eV": {"rev-vdW-DF2": 1.9, "r²SCAN+rVV10": 2.04, "optB88-vdW": 1.82, "RPBE": 2.04, "range": "0.22 eV, 11% of their mean size (0.22 eV without RPBE)"}, "reaction_energy_eV": {"rev-vdW-DF2": 1.51, "r²SCAN+rVV10": 1.7, "optB88-vdW": 1.48, "RPBE": 1.68, "range": "0.22 eV, 14% of their mean size (0.22 eV without RPBE)", "signs": "agree"}, "rates": {"about": "By transition-state theory, at kT/h over the highest in free energy of the top and the two sides, with no tunnelling, diffusion or count of equivalent paths. Where two fragments meet, a constant is per site, and is to be multiplied by both coverages. The adsorbate's atoms vibrate harmonically on a rigid slab, with imaginary modes and those under 50 cm⁻¹ raised to that, which understates the entropy of what is loosely bound.", "°C": [200, 300, 400], "forward": {"rev-vdW-DF2_zero_point_change_to_the_top_eV": -0.04, "rev-vdW-DF2_prefactor_over_the_top_at_300_°C_per_s": "7.7e+12", "log10_rate_constant_per_s": {"rev-vdW-DF2": [-7.0, -3.5, -1.0], "r²SCAN+rVV10": [-8.5, -4.7, -2.1], "optB88-vdW": [-6.1, -2.8, -0.4], "RPBE": [-8.5, -4.7, -2.1], "range": [2.4, 1.9, 1.7], "range_without_RPBE": [2.4, 1.9, 1.7]}}, "backward": {"rev-vdW-DF2_zero_point_change_to_the_top_eV": -0.06, "rev-vdW-DF2_prefactor_over_the_top_at_300_°C_per_s": "7.0e+12", "log10_rate_constant_per_s": {"rev-vdW-DF2": [9.2, 9.9, 10.3], "r²SCAN+rVV10": [9.8, 10.3, 10.7], "optB88-vdW": [9.7, 10.3, 10.7], "RPBE": [9.5, 10.2, 10.6], "range": [0.6, 0.4, 0.4], "range_without_RPBE": [0.6, 0.4, 0.4]}}}, "in_rev-vdW-DF2": {"apart": {"Ti(Cp)*": "Ti to 2 Si and 3 Ti", "Ti*": "Ti to 3 Si and 2 Ti", "(Cp)*": "C to 1 Ti (×5)"}, "along_the_path": {"before": {"eV_against_the_top_on_the_structures_mesh": -1.77, "parting_Ti1–C2_Å": 2.35, "bonded": "Ti to 3 Si and 2 Ti"}, "top": {"eV_against_the_top_on_the_structures_mesh": 0.0, "parting_Ti1–C2_Å": 2.4, "bonded": "Ti to 2 Si and 2 Ti; C to 1 Ti (×2)"}, "after": {"eV_against_the_top_on_the_structures_mesh": -0.28, "parting_Ti1–C2_Å": 2.54, "bonded": "Ti to 2 Si and 2 Ti; C to 1 Ti (×5)"}}, "at_the_top": {"bonds_to_the_slab_Å": {"Ti1–Ti(s)": [2.38, 3.0], "Ti1–Si(s)": [2.57, 2.83], "C6–Ti(s)": [2.41], "C8–Ti(s)": [2.46]}, "own_bonds_Å": {"Ti1–C2": 2.4, "C2–C4": 1.43, "C4–C6": 1.41, "C6–C8": 1.44, "C2–C10": 1.43, "C8–C10": 1.41}, "bader_charge_e": 0.27, "bader_charges_e": {"Ti1": 0.84, "C2": -0.25, "C4": -0.09, "C6": -0.17, "C8": -0.17, "C10": -0.09}, "work_function_eV": {"clean": 4.59, "with_it": 3.76}, "d_band_centre_of_the_bonded_atoms_when_clean_eV": 1.03, "moment_of_the_cell_μB": 1.66, "largest_move_of_a_slab_atom_Å": 0.59, "wavenumbers_cm-1": "74i 56 75 88 117 163 193 233 253 580 587 689 738 759 816 822 855 864 978 989 1040 1051 1105 1234 1326 1345 1404 1410 2949 3120 3130 3135 3148", "structure_Å": "Ti1 0.00 0.00 1.30; C2 1.48 1.11 2.83; H3 0.66 0.62 3.38; C4 1.62 2.53 2.71; H5 0.83 3.26 2.86; C6 2.97 2.82 2.44; H7 3.41 3.81 2.41; C8 3.68 1.58 2.34; H9 4.75 1.45 2.23; C10 2.76 0.53 2.57; H11 3.01 -0.53 2.59; Si(s) -1.50 -1.40 -0.64; Ti(s) 0.79 -0.23 -0.93; Ti(s) -2.18 1.12 -0.43; Si(s) 0.04 2.16 -0.08; Ti(s) 2.68 2.11 0.16"}}, "run_times": ["a search for a fragment's poses with the learned potential PET-MAD (75 atoms): 870 s on 16 vCPUs (Intel Xeon).", "a search for a step's saddles with the learned potential PET-MAD (75 atoms): 2,114 s on 16 vCPUs (Intel Xeon).", "rev-vdW-DF2 search for a saddle and its ends in our DFT code, with the learned potential PET-MAD choosing the steps, 2 runs (75 atoms): 2,245 to 5,043 s each on 16 vCPUs (Intel Xeon).", "rev-vdW-DF2 relaxation of a slab in our DFT code (64 atoms): 52 s on 16 vCPUs (Intel Xeon).", "rev-vdW-DF2 single point on a slab in our DFT code, with a search for lower electronic states, 3 runs (64 to 75 atoms): 60 to 746 s each on 16 vCPUs (AMD EPYC, Intel Xeon).", "r²SCAN+rVV10 single point on a slab in our DFT code, with a search for lower electronic states, 2 runs (64 to 75 atoms): 346 to 400 s each on 16 vCPUs (AMD EPYC, Intel Xeon).", "optB88-vdW single point on a slab in our DFT code, with a search for lower electronic states, 2 runs (64 to 75 atoms): 72 to 635 s each on 16 vCPUs (Intel Xeon).", "RPBE single point on a slab in our DFT code, with a search for lower electronic states, 2 runs (64 to 75 atoms): 32 to 455 s each on 16 vCPUs (Intel Xeon).", "searches for saddles and their ends with a learned potential, and not DFT (75 atoms): 21 s on one shared H100.", "rev-vdW-DF2 force constants of an adsorbate by finite differences in our DFT code, 2 runs (75 atoms): 1,073 to 2,039 s each on 16 vCPUs (Intel Xeon)."]}